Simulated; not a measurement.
{"property": "XPS core-level shifts at a defect", "host": "wurtzite AlN", "formula": "AlN", "space_group": "P6_3mc", "defect": "Ga on a site of Al next to Hf on a site of Al", "symbol": "Ga_Al–Hf_Al(+1)", "charge": 1, "series": ["Core-level shifts of Ga in wurtzite AlN", "Core-level shifts of Hf in wurtzite AlN", "Core-level shifts of the host's atoms around a guest on a site of Al next to Hf on a site of Al in wurtzite AlN"], "method": "Every value is calculated by DFT, and not measured, in the plane-wave PAW program VASP 6.6.1. The cell has 160 sites, on a lattice from r²SCAN in our DFT code, with one mean-value k-point, a cutoff of 410 eV, a finer grid for the density than usual and the PAW files Al_GW, Ga_d_GW, Hf_sv_GW and N. The start is the lowest state of this charge in an earlier search of many sites, shapes and spins, in r²SCAN and HSE06. Its relaxation is in the meta-GGA r²SCAN, as a closed shell. That state's bonds, charges and core levels are used to choose at most three atoms, within 5.5 Å of the defect. On that structure, r²SCAN, the screened hybrid HSE06 and the GGA PBEsol give each one's binding energy as the difference of two total energies (ΔSCF), without and with a whole core hole. Its electron leaves the cell, the valence electrons relax, and the atoms and the other core electrons are held. The hole has no spin, and there is no spin–orbit coupling. Such an energy holds a constant of the PAW file, so only its shift is given, from a reference in the same supercell. Our own code aligns each cell with the perfect one by its far atoms' core levels, and takes out the potential of a charged defect's images, as Kumagai and Oba's point charges (Phys. Rev. B 89, 195205) in the crystal's calculated static permittivity. Bader charges are from critic2, with the smooth valence density summed in the whole density's basins, so they can differ from all-electron ones. The warm-ups start from neutral atoms' density, which in a charged cell draws a harmless warning from VASP's mixer (BRMIX).", "definitions": "A positive shift is to a higher binding energy. It's that between two peaks of one sample, with one Fermi level, in the limit of few defects. A defect that moves the Fermi level also moves all the peaks together, which isn't counted. A charged defect's own potential is counted, with no screening by free carriers or by a nearby defect of the other sign. The initial-state part is from the Kohn–Sham core level in the ground state, and the screening part is the rest, which is negative where the electrons screen the hole better than at the reference. The final state is the one that an SCF with a closed shell reached, and there are no satellites, widths or intensities. Few atoms lie beside a dilute defect, so a shift doesn't show that its peak could be seen. A small v is a vacancy.", "lab_check": "This method missed its lab check, whose mark was a mean miss of 25%. On 36 shifts of a host's atom with one or two known bonds changed, r²SCAN's mean miss was 0.63 eV, or 56% of the measured shifts' mean size (59% in HSE06 and 52% in PBEsol). Of the 34 that were measured at 0.3 eV or more, it gave 33 the right sign and 1 almost no shift, but it gave the smaller shift of Si–H in silicon the wrong sign. All are lines of O, C, Si, Ge or As, so no metal's line was checked, and none was measured at a lone defect in a bulk crystal. They are of the same bond at a surface, at an interface or in a film, where its strain, screening and charge differ. Our shift was too large in 13 of the 14 where our defect was charged (mostly O–H), and too small in 15 of the 22 where it was neutral. On 6 shifts between two forms of a guest, mostly in heavily doped or implanted samples, r²SCAN's mean miss was 2.55 eV (89%), with every sign right. Most of that miss is from two shifts in SiO₂ between forms of opposite charge, which it made about 2.5 times too large.", "known_error": "In our tests in r²SCAN, a cell about twice as large moved 35 shifts at 16 charged defects by a mean 0.02 eV (1.5% of their mean size) and at most 0.08, and 12 shifts at 6 neutral ones by a mean 0.04 eV (6%) and at most 0.15, at a deep defect in silicon. A cutoff of 600 eV with harder PAW files for the light elements moved 20 shifts by a mean 0.01 eV (0.7%). Like atoms' core levels in the perfect cells differ by up to 0.04 eV, and mostly by under 0.01, so a shift of under 0.1 eV means little. Searching 61 defects again, with three times the random moves, found a lower state at 7 of their 183 stable charges (4%).", "notes": ["In our tests on a few gas molecules, this PAW file for Hf, with its frozen core, made Hf 4f shifts from the HfO₂ molecule's line about 0.3 eV (19%) larger than all-electron ΔSCF's in PySCF."], "lines": [{"line": "Ga 2p", "atom": "Ga1", "which": "the defect's own Ga", "neighbours_in_r²SCAN": "4 N at 1.93 to 1.97 Å", "Bader_charge_in_r²SCAN_e": 1.6, "against": "the line of Ga_Al(0) in the same crystal", "shift_eV": {"r²SCAN": 0.56, "HSE06": 0.57, "PBEsol": 0.55}, "agreement_between_methods": "The three methods agree on the sign. They span 0.02 eV, or 4% of their mean size.", "parts_in_r²SCAN_eV": {"initial_state": 0.59, "screening": -0.03}, "alignment_and_images_included_in_r²SCAN_eV": 0.47, "reference_sites_in_r²SCAN": [{"neighbours": "4 N at 1.94 to 1.95 Å", "Bader_charge_e": 1.6}]}, {"line": "Hf 4f", "atom": "Hf2", "which": "the defect's own Hf", "neighbours_in_r²SCAN": "5 N at 2.02 to 2.91 Å", "Bader_charge_in_r²SCAN_e": 2.25, "against": "the line of Hf_Al(+1) in the same crystal", "shift_eV": {"r²SCAN": -0.07, "HSE06": -0.07, "PBEsol": -0.07}, "agreement_between_methods": "The three methods agree that it's within 0.1 eV of zero. They span 0.00 eV.", "parts_in_r²SCAN_eV": {"initial_state": -0.07, "screening": 0.0}, "alignment_and_images_included_in_r²SCAN_eV": -0.02, "reference_sites_in_r²SCAN": [{"neighbours": "5 N at 2.02 to 2.92 Å", "Bader_charge_e": 2.25}]}, {"line": "N 1s", "atom": "N6", "which": "the N whose bonds the defect changes most, or one of several such, which is on or near a site of its own, 2.0 Å from the nearest part of the defect", "neighbours_in_r²SCAN": "2 Al at 1.90 Å, 1 Ga at 1.97 Å and 1 Hf at 2.04 Å", "Bader_charge_in_r²SCAN_e": -2.02, "against": "the line of N in the perfect crystal", "shift_eV": {"r²SCAN": 0.75, "HSE06": 0.79, "PBEsol": 0.76}, "agreement_between_methods": "The three methods agree on the sign. They span 0.04 eV, or 5% of their mean size.", "parts_in_r²SCAN_eV": {"initial_state": 1.06, "screening": -0.31}, "alignment_and_images_included_in_r²SCAN_eV": 0.48, "reference_sites_in_r²SCAN": [{"neighbours": "4 Al at 1.89 to 1.90 Å", "Bader_charge_e": -2.41}]}], "structure_in_r²SCAN": {"shape": "One Ga lies on a 4-fold site of Al, with 4 N at 1.93 to 1.97 Å. One Hf lies on a 4-fold site of Al, with 5 N at 2.02 to 2.91 Å. Those two atoms are 3.20 Å apart.", "largest_force_eV_per_Å": 0.02, "triplet_above_the_closed_shell_at_this_structure_and_k_point_eV": 5.3, "nearest_and_most_shifted_atoms": {"columns": "atom, x, y and z (Å from the defect's middle), Bader charge (e), and initial-state shift (eV; Al 2p, Ga 2p, Hf 4f and N 1s) from its own site in the perfect crystal, or for one of the defect's own atoms from its reference", "rows": ["Ga1 0.794 0.460 1.308 +1.60 +0.59", "Hf2 -0.794 -0.460 -1.308 +2.25 -0.07", "N3 0.760 0.440 3.239 -2.20 +0.61", "N4 0.761 2.283 0.655 -2.20 +0.68", "N5 2.355 -0.482 0.654 -2.21 +0.68", "N6 -0.840 -0.485 0.731 -2.02 +1.06", "N7 -2.477 0.514 -1.865 -2.19 +0.75", "N8 -0.794 -2.407 -1.865 -2.19 +0.75", "N9 0.893 0.517 -1.862 -2.19 +0.76", "N10 -0.793 -0.458 -4.222 -2.40 +0.88", "Al11 2.322 -0.462 3.779 +2.42 +0.28", "Al12 0.756 2.244 3.780 +2.41 +0.28", "Al13 -0.793 -2.312 -3.771 +2.42 +0.54", "Al14 -2.397 0.468 -3.771 +2.42 +0.53", "Al15 0.810 0.469 -3.770 +2.42 +0.55", "Al16 -0.804 -0.463 3.778 +2.42 +0.34"]}, "references": {"Ga_Al(0)": "One Ga lies on a 4-fold site of Al, with 4 N at 1.94 to 1.95 Å.", "Hf_Al(+1)": "One Hf lies on a 4-fold site of Al, with 5 N at 2.02 to 2.92 Å."}, "primitive_cell_Å": ["3.1071 0.0000 0.0000", "-1.5536 2.6908 0.0000", "0.0000 0.0000 4.9789"], "supercell_matrix": [[-4, 0, 0], [1, -2, 2], [2, 5, 0]], "nearest_image_Å": 12.4}, "run_times": ["r²SCAN relaxation in VASP, with core levels and a triplet's single point, 3 runs (160 atoms): 597 to 936 s each on 16 vCPUs (AMD EPYC, Intel Xeon).", "r²SCAN relaxation of the perfect cell in VASP, with core levels (160 atoms): 212 s on 16 vCPUs (AMD EPYC).", "r²SCAN single point in VASP, and its Bader charges in critic2, 4 runs (160 atoms): 374 to 493 s each on 16 vCPUs (AMD EPYC).", "r²SCAN single points without a core hole and with each, in VASP, from a semilocal warm-up, 4 runs (160 atoms): 349 to 959 s each on 16 vCPUs (AMD EPYC, Intel Xeon).", "HSE06 single point without a core hole, in VASP, from a semilocal warm-up, 4 runs (160 atoms): 420 to 773 s each on 16 vCPUs (AMD EPYC, Intel Xeon).", "HSE06 single point with a core hole, in VASP, from a semilocal warm-up, 6 runs (160 atoms): 332 to 653 s each on 16 vCPUs (AMD EPYC, Intel Xeon).", "PBEsol single points without a core hole and with each, in VASP, from a semilocal warm-up, 4 runs (160 atoms): 110 to 359 s each on 16 vCPUs (AMD EPYC, Intel Xeon).", "PBEsol single point without a core hole, in VASP, from a semilocal warm-up (160 atoms): 184 s on 16 vCPUs (AMD EPYC)."]}